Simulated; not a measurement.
{"formula": "La2Au3Zn4Ge", "space_group": "P-4m2", "property": "Bader charges", "method": {"name": "r²SCAN, with Bader's analysis of the density", "program": "our DFT code", "known_error": "In our tests on over 100 crystals, our DFT code's and VASP's mean charges of an element differed by 0.01 e in the median, and by about 0.3 e at most, in perchlorates, where our DFT code's match a calculation with all the electrons."}, "notes": ["Sites are numbered by element in the order of the structure's list, and are given only where an element's atoms differ by 0.05 e or more.", "A Bader charge is not an oxidation state: in a salt it's usually smaller, and in an alloy it also counts how the atoms share the space.", "Our own script averages the atoms' charges, and gives any maximum of the density on a bond between two like atoms of a non-metal or metalloid to those atoms.", "Electrons between the atoms, as in an electride, count as an atom's unless the density has a maximum there.", "The values leave out spin–orbit coupling."], "structure": {"cell": {"a": 4.399, "c": 10.577}, "sites": [["La", "2g", 0, 0.5, 0.2463], ["Au", "1a", 0, 0, 0], ["Au", "2g", 0, 0.5, 0.6318], ["Zn", "1c", 0.5, 0.5, 0.5], ["Zn", "1d", 0, 0, 0.5], ["Zn", "2g", 0, 0.5, 0.8706], ["Ge", "1b", 0.5, 0.5, 0]], "relaxed_in": "r²SCAN", "starting_structure": "a calculated one from the Alexandria database"}, "values": {"mean_charges_e": {"La": 1.65, "Au": -1.17, "Zn": 0.18, "Ge": -0.51}, "charges_of_unlike_sites_e": {"Au1": -1.01, "Au2": -1.25, "Zn1": 0.22, "Zn2": 0.22, "Zn3": 0.14}, "mean_basin_volumes_Å3": {"La": 22.6, "Au": 26.0, "Zn": 15.0, "Ge": 21.4}}, "ground_state": {"method": "r²SCAN", "program": "our DFT code", "energy_above_hull_meV_per_atom": 50, "magnetic_order": "none"}, "run_times": {"this_property": ["Our DFT code, r²SCAN single point with Bader charges (10 atoms, 432 k-points): 41 s on 4 vCPUs (AMD EPYC)."]}}